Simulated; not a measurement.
{"formula": "ZnMnS2", "space_group": "P3m1", "property": "magnetic ordering temperature, exchange couplings and magnons", "method": {"name": "r²SCAN linear response, with a classical Monte Carlo", "program": "The DFT code and UppASD 6.0.2", "known_error": "On insulators it came within a fifth of the measured ordering temperature for 10 of 16 in our first test, but within a quarter for only 3 of 11 in a second, where it gave 0.5 to 5 times the measured one."}, "notes": ["These values belong to the calculated collinear order, which may well not be the real one, and another order would have others.", "The spins are turned slightly, with all the electrons free to relax, and the energy is mapped on E = −Σ J e·e over pairs of unit vectors, so a positive J favours parallel spins.", "The response is on a k-mesh of 60 points, with 172 empty bands and a smearing of 0.05 eV.", "The model leaves out anisotropy, which can hold a collinear order against a small gain.", "The Curie–Weiss temperature is much rougher than an ordering temperature, and can have the wrong sign where couplings compete.", "A coupling's neighbours are the number of such pairs that an atom of its first site has, on average.", "With the same couplings, quantum spins S would have mean-field and Curie–Weiss temperatures (S + 1)/S times as large as these classical ones.", "For Cr, Mn, Fe and Ni, r²SCAN's couplings are about 1.1 to 1.7 times too strong (judging by Alaei et al., arXiv:2504.15764). Classical spins order too low, which partly hides that in the temperature.", "The remaining notes are on the crystal's structure and ground state.", "r²SCAN can choose the wrong magnetic order, or give one to a crystal that really has none."], "caution": "Some of these results are doubtful; see the notes after them.", "values": {"neel_temperature_K": null, "mean_field_temperature_K": null, "curie_weiss_temperature_K": -688, "model_keeps_the_order": false, "magnon_bandwidth_meV": null, "mean_spins_with_what_they_induce_μB": {"Mn": 4.85}, "chief_couplings": [{"pair": "Mn–Mn", "distance_Å": 3.85, "neighbours": 6, "spins": "67% opposed", "J_meV": -28.6}, {"pair": "Mn–Mn", "distance_Å": 6.67, "neighbours": 6, "spins": "33% opposed", "J_meV": {"from": 0.3, "to": 0.6}}, {"pair": "Mn–Mn", "distance_Å": 7.46, "neighbours": 12, "spins": "67% opposed", "J_meV": -0.7}]}, "structure": {"cell": {"a": 3.851, "c": 6.393}, "sites": [["Zn", "1a", 0, 0, 0], ["Mn", "1b", "1/3", "2/3", 0.4988], ["S", "1a", 0, 0, 0.6338], ["S", "1b", "1/3", "2/3", 0.1204]], "relaxed_in": "r²SCAN", "starting_structure": "a calculated one from the Materials Project"}, "ground_state": {"method": "r²SCAN", "program": "dft", "energy_above_hull_meV_per_atom": 17, "magnetic_order": "antiferromagnetic"}, "notes_on_the_results": {"notes": ["In this calculation it is an insulator.", "All of one atom's couplings add up to: Mn +66.6 meV. In such a sum each counts as positive where it favours this order. The model fades them out between 7 and 14 Å, and each sum is of the faded ones, though the chief couplings are given whole. Pairs that the crystal's symmetry relates have different couplings in this order, which no Heisenberg model on a rigid lattice would give. One cause may be that the order strains the cell, so that the pairs' lengths differ from those listed by up to 0.05 Å. The couplings are therefore averaged, and then add up to: Mn +59.0 meV. In the model, parallel spins lie 118 meV per spin above this order, with the structure held.", "Cooled in UppASD, the model ends in a spiral or canted state, 16 meV per spin below this order. That gain is 34.9% of the cooled state's energy. In that state the Mn–Mn pairs at 3.85 Å that are parallel in this order have a mean cosine of −0.50, and the Mn–Mn pairs at 3.85 Å that are opposed in this order have a mean cosine of −0.50. That is for the averaged couplings. With those that were calculated, a small turn lowers this order's energy markedly, so a canted state or another order may lie lower.", "In a classical Monte Carlo (UppASD) the cooled state orders at 143 K, against 350 K in mean field. Since that state isn't the collinear order that was calculated, neither of its temperatures is given as a value. Couplings from small turns may not hold so far from the calculated order, so they suggest only that turning some spins would lower it. In one direction its order has next to no stiffness, since its layers or chains are hardly coupled or since couplings cancel, and a lone layer or chain of such spins never quite orders. So the Monte Carlo's figure is only an estimate: the temperature at which the order spreads across the finite sample that was simulated, or across one of its layers. Whether and where the real crystal orders would depend on its anisotropy and on quantum fluctuations, which are left out.", "The remaining notes are on the crystal's structure and ground state.", "A non-collinear magnetic order, of which none was calculated, is likely to be lower.", "In its magnetic order, a distortion strains the crystal by up to 0.2% and shifts atoms by up to 0.02 Å, which is averaged out in the structure that is given.", "Without a U, the gap in r²SCAN of a compound with moments on an open d shell can be several times too narrow."]}, "run_times": {"this_property": ["r²SCAN single point (16 atoms, 48 k-points, spin-polarised, light settings): 22 s on 4 vCPUs (AMD EPYC).", "r²SCAN single point with exchange couplings (16 atoms, 60 k-points, spin-polarised): 4.3 min on 16 vCPUs (AMD EPYC).", "UppASD, classical Heisenberg Monte Carlo temperature scan with the model's ground state (4 spins and 284 couplings per cell, supercells of some thousands of spins): 19 s on 16 vCPUs (Intel Xeon).", "Together these used 76 vCPU-minutes."]}}